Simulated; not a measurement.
{"material": "amorphous Y₇₂Al₁₅Hf₁₃ oxide", "nominal_atomic_percent": {"Al": 5.85, "Hf": 5.07, "O": 61.01, "Y": 28.07}, "how_its_cells_were_made": "The learned potential PET-MAD-S 1.6 cooled 6 melts of about 100 atoms (starting temperature 3600 to 4200 K) at 78 to 270 K/ps, with its pressure corrected to DFT's, to 45% of their starting temperature, and then to 300 K in a few ps. VASP, in r²SCAN+rVV10 without spin, then relaxed each glass's atoms and volume at 0 K. Springs kept the hot anions from pairing. So fast a quench leaves more disorder than a real glass has, and the composition may really crystallise or unmix.", "cell": "Number 6 of 6. One cell's values scatter about the glass's.", "atoms_in_the_cell": {"Al": 5, "Hf": 5, "O": 61, "Y": 29}, "structure": {"method": "A learned potential's quench, last relaxed in r²SCAN+rVV10 by our DFT code.", "cubic_cell_side_angstrom": 10.928, "positions_angstrom": {"Al": [[3.84, 4.31, 6.5], [10.72, 6.03, 10.18], [2.78, 2.31, 2.03], [1.7, 4.27, 4.85], [4.57, 6.54, 4.9]], "Hf": [[10.82, 9.46, 10.23], [7.19, 4.7, 6.52], [10.67, 10.47, 2.45], [6.09, 2.35, 8.4], [8.41, 1.77, 1.31]], "O": [[0.15, 7.65, 5.88], [5.65, 0.37, 4.85], [6.97, 3.7, 4.79], [10.53, 0.37, 4.29], [4.97, 3.47, 9.82], [1.39, 10.69, 9.6], [5.28, 6.06, 3.34], [8.44, 9.61, 5.66], [3.34, 5.33, 7.86], [8.75, 0.26, 2.57], [0.91, 5.56, 3.71], [8.96, 3.06, 2.88], [7.04, 4.26, 8.47], [1.12, 1.15, 2.06], [9.11, 3.94, 6.53], [2.52, 2.99, 5.99], [5.02, 0.81, 9.13], [10.2, 8.56, 3.02], [8.17, 6.49, 6.47], [7.6, 1.84, 9.77], [5.14, 3.09, 6.72], [7.24, 8.52, 2.65], [2.97, 7.97, 8.68], [5.73, 8.17, 5.39], [2.06, 3.35, 3.31], [3.45, 4.99, 4.83], [2.15, 2.33, 8.82], [0.8, 4.98, 9.18], [10.3, 1.17, 6.69], [0.99, 5.05, 6.36], [6.59, 1.95, 2.62], [8.67, 6.0, 3.56], [10.02, 0.18, 0.28], [4.57, 9.79, 7.26], [2.89, 7.32, 2.21], [6.58, 0.18, 0.74], [0.59, 7.53, 9.72], [10.53, 5.8, 0.98], [3.17, 7.6, 5.41], [1.75, 9.88, 3.69], [0.06, 3.24, 4.78], [2.06, 10.83, 6.23], [9.06, 8.47, 10.65], [3.97, 5.86, 0.16], [7.41, 1.47, 7.04], [9.09, 5.92, 9.49], [7.28, 3.65, 0.62], [6.93, 6.3, 1.12], [6.24, 7.42, 9.14], [10.11, 9.54, 8.26], [3.45, 1.13, 3.39], [3.36, 1.27, 0.67], [4.65, 9.51, 2.98], [5.37, 5.71, 6.3], [10.3, 2.34, 9.05], [1.93, 3.58, 0.83], [7.44, 9.88, 8.51], [4.26, 9.05, 0.29], [1.1, 9.24, 0.99], [9.98, 2.85, 0.59], [4.44, 3.35, 2.17]], "Y": [[2.87, 4.18, 9.76], [8.87, 3.74, 9.79], [5.29, 7.7, 1.9], [1.49, 6.76, 7.6], [2.98, 10.33, 1.81], [10.93, 3.96, 2.28], [5.11, 2.39, 4.3], [10.68, 9.91, 6.05], [6.07, 5.44, 10.27], [6.61, 10.62, 2.92], [10.08, 5.6, 5.34], [1.55, 1.35, 4.54], [5.91, 9.92, 10.0], [2.62, 7.7, 10.83], [6.59, 10.37, 6.55], [8.89, 7.32, 1.59], [9.06, 2.15, 5.03], [3.78, 9.77, 5.03], [4.72, 7.56, 7.56], [5.41, 2.09, 0.58], [1.3, 7.73, 3.73], [8.43, 7.86, 8.57], [9.02, 0.66, 8.43], [3.23, 5.14, 2.38], [0.84, 1.69, 10.66], [2.94, 0.26, 8.22], [7.77, 7.83, 4.66], [7.16, 4.54, 2.7], [0.52, 3.07, 7.36]]}}, "density": {"method": "The volume that VASP's r²SCAN+rVV10 gave after the learned potential's quench.", "known_error": "It was 4% from the measured density (root mean square) in 45 oxide glasses and dense films.", "g_per_cm3": 5.83}, "thermal_conductivity": {"method": "Calculated by the harmonic theory of Allen and Feldman, in r²SCAN+rVV10 without spin, by our plane-wave PAW DFT code. That relaxed the cell's atoms again at its volume, to 0.003 eV/Å, and found its force constants by perturbation theory, at 500 eV and Γ. They were interpolated to 4×4×4 wavevectors, with the long-ranged forces of the Born charges. A mode's diffusivity sums its couplings to the others by the heat flux, and we gave that sum's delta function a Gaussian's standard deviation of 1.1 meV, which is four spacings of the lower half of the modes. The modes have Bose–Einstein statistics, and the structure is frozen at every temperature. Anharmonicity, the long free paths of sound waves, any electrons' heat and a film's interfaces are left out.", "known_error": "It usually reads low, and it failed its check on films. For about 55 bulk oxide glasses at room temperature, it gave a median 0.8 of the measured value, and 0.65 to 1.1 for eight in ten. About a quarter of those were measured as diffusivities, which we multiplied by our own heat capacities. For 19 oxide and nitride films the median was 0.8 too, but that range was 0.5 to 1.6, and it predicted the changes between one laboratory's films no better than assuming none. In–Zn and In–Ga–Zn oxides read 0.45 to 0.75, and no oxide of Hf or Zr could be checked. Other temperatures are nearly unchecked, and the cold values can be much lower still, as Si₃N₄'s was at 100 K.", "at_300_k_w_per_m_k": 0.938, "along_x_y_and_z_at_300_k_w_per_m_k": [0.913, 0.99, 0.911], "by_temperature_w_per_m_k": {"100 K": 0.472, "150 K": 0.661, "200 K": 0.791, "250 K": 0.879, "300 K": 0.938, "400 K": 1.01, "500 K": 1.05, "600 K": 1.07}}, "dielectric_response": {"method": "Perturbation theory in r²SCAN+rVV10 by our DFT code, on a shifted 2×2×2 mesh, with the ions' part from the harmonic modes at Γ. One soft mode can dominate that part in a cell.", "known_error": "These weren't themselves checked against measurements. In 356 oxide cells both constants were a median 2% above those of a method in VASP, whose static constant erred by about 25% against measured oxides. That one was 1.6 to 1.8 times too high for five of nine films with much La or Zr, and only 0.4 to 0.6 of the four highest measured constants, those of Nb₂O₅, SrTa₂O₆, LaLuO₃ and a bismuth borate.", "electronic_dielectric_constant": 4.02, "static_dielectric_constant": 21.0, "mean_born_charges_e": {"Al": 2.83, "Hf": 4.81, "O": -2.41, "Y": 3.76}}, "notes_on_the_results": {"remarks": ["1 of the 6 melts showed Bragg peaks at first, and ended amorphous only when cooled again, faster."]}, "run_times": ["r²SCAN+rVV10 relaxation, perturbation theory with a field and Allen–Feldman sums in our DFT code (100 atoms): 569 s on 16 vCPUs (AMD EPYC)."]}